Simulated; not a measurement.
{"title": "The residual resistivity of NiSi (MnP type) with Al on sites of Si, 12.0 for each 100 of all its sites, which is 24% of its Si sites", "composition, at.%": {"Ni": 50.0, "Si": 38.0, "Al": 12.0}, "the perfect crystal": "NiSi (MnP type), Pnma (62)", "series": ["The residual resistivity of NiSi (MnP type) with Al on sites of Si", "The residual resistivity of NiSi (MnP type) with defects, about 12 for each 100 of all the crystal's sites", "The residual resistivity of silicides with Al on sites of Si, about 12 for each 100 of all the crystal's sites"], "method": "The Kubo–Greenwood formula, summed by our own script on the levels and velocities of plane-wave PAW DFT in VASP 6.6.1, in r²SCAN, PBEsol and LDA, all on structures that PBEsol relaxed at 400 eV on 2×2×2 k-points. Each method has one self-consistent run on each cell, on 8 other inequivalent k-points, at 400 eV, with a Gaussian smearing of 0.1 eV and the PBE PAW datasets Al, Si and Ni. These cells have no spin, since PBEsol, begun with parallel moments, had kept none over 0.15 μB by the end of its relaxation, though its iterations can lose weak ones. A periodic cell conducts perfectly by itself, so each one's conductivity, as a mean over directions, was summed with an added scattering rate η of 0.1 to 0.5 eV (a Lorentzian's half width), and fitted to 1/(ρ + aη) + cη. The result is the cells' mean ρ, and the extrapolation is our own. The atoms are at rest, so it leaves out phonons, as well as grain boundaries, surfaces, spin–orbit coupling and localisation beyond the cell.", "structures found by": "Three supercells of different shapes each had 96 Ni and 96 Si sites. In each, 23 random Si atoms were replaced by Al. Each cell was shaken and relaxed on the learned potential PET-MAD, and PBEsol then relaxed its atoms and its cell. The disorder is frozen in, and wasn't annealed. We didn't calculate whether the crystal would hold so much, or would hold it in this form, so a real film may instead have other defects, clusters or a second phase.", "our tests": "We compared about 680 of our results with about 3 defects for each 100 sites, in PBEsol, with the dilute limit by another method and program, which they needn't match exactly. In hosts with ample carriers, about 530 defects with no spin gave a median of 0.99 times that limit, with four fifths between 0.78 and 1.22 times, and all between 0.3 and 2.5. Another 70 weak scatterers, whose limit is under 5 µΩ·cm, gave 0.8 to 2.3 times, and 34 that were run with spin 0.2 to 1.9. In semimetals and other hosts with few carriers, 46 gave 0.1 to 3.3 times. That leaves out the cases that we call unresolved and ten whose guests lay in another place, and no larger amount was compared. The functionals share these errors, so their spread is no bound on them.", "lab check": "This method narrowly passed its lab check on crystals. r²SCAN (or PBEsol, for three with moments) was off by a factor of 1.32 on average, where our limit for passing is 1.35, against the measured residual resistivities of 21 crystals with 2 to 26% of vacancies or solutes. It gave 0.6 to 1.3 times the measured value, but 3.5 times for one nitride whose perfect crystal is unstable. It put in the right order all ten pairs that differ only in amount, and whose measured values differ by over 20%. None had interstitials or exchanged atoms, and none was of NiAl, TiN, Ru, Mo, Rh or Ir.", "doubts": ["Some of these results are doubtful; see the notes after them."], "results": {"r²SCAN": {"the residual resistivity, in µΩ·cm": 21.5, "the same from each cell alone, µΩ·cm": [13.6, 30.2, 20.6], "the same from η of 0.2 to 0.6 eV, µΩ·cm": 26.7, "the same for the perfect crystal, which should give zero, µΩ·cm": 0.9, "states at the Fermi level, per eV and atom": 0.23, "the perfect crystal's states there": 0.26}, "PBEsol": {"the residual resistivity, in µΩ·cm": 20.4, "the same from each cell alone, µΩ·cm": [13.4, 27.5, 20.2], "the same from η of 0.2 to 0.6 eV, µΩ·cm": 25.3, "the same for the perfect crystal, which should give zero, µΩ·cm": 1.0, "states at the Fermi level, per eV and atom": 0.24, "the perfect crystal's states there": 0.27}, "LDA": {"the residual resistivity, in µΩ·cm": 20.2, "the same from each cell alone, µΩ·cm": [13.4, 26.9, 20.2], "the same from η of 0.2 to 0.6 eV, µΩ·cm": 25.1, "the same for the perfect crystal, which should give zero, µΩ·cm": 0.9, "states at the Fermi level, per eV and atom": 0.24, "the perfect crystal's states there": 0.27}}, "the methods' range, as % of their mean": 6, "the resistivity over the number of defects for each 100 of all the sites, µΩ·cm": {"r²SCAN": 1.8, "PBEsol": 1.7, "LDA": 1.7}, "each element's rough share of the states at the Fermi level within the atoms' spheres, in r²SCAN, %": {"Ni": 84, "Si": 14, "Al": 3}, "the relaxed cells, in PBEsol": {"density, g/cm³": 5.98, "the perfect crystal's density, g/cm³": 6.09, "swelling over the perfect crystal with as many sites, % by volume (unsure by 0.5 points or more)": 1.6, "the largest principal strain of any cell against the perfect crystal, at equal volumes, % (unsure by up to 2 points)": 4.6, "rms move of the atoms from their sites, Å": 0.11, "shortest and typical distance from an atom of the first element to the nearest of the second, Å": {"Al–Al": [2.65, 3.08], "Al–Si": [2.58, 2.66], "Al–Ni": [2.31, 2.36], "Si–Si": [2.52, 2.63], "Si–Ni": [2.2, 2.26], "Ni–Ni": [2.47, 2.62]}}, "the first cell": {"vectors, Å": [[-0.006, 6.434, -11.347], [-10.53, -6.43, -5.677], [-10.531, 6.437, 5.67]], "atoms, Å": [["Al", -12.26, 0.73, -3.38], ["Al", -14.94, 0.86, 0.5], ["Al", -14.12, 8.89, -8.05], ["Al", -12.24, 4.06, -9.01], ["Al", -12.16, 4.02, 2.31], ["Al", -9.6, 0.86, -10.9], ["Al", -6.22, 2.45, -6.17], ["Al", -8.86, 2.41, -2.28], ["Al", -6.25, 2.42, -0.66], ["Al", -8.89, 8.88, -8.07], ["Al", -6.21, 5.57, -6.12], ["Al", -9.55, 4.0, -5.12], ["Al", -8.8, 5.59, 3.34], ["Al", -8.88, 8.8, -2.3], ["Al", -16.77, 2.39, -6.23], ["Al", -16.79, 5.68, -6.07], ["Al", -3.63, 2.37, -2.25], ["Al", -11.56, -4.01, -6.18], ["Al", -14.11, 2.46, -13.61], ["Al", -11.54, 2.46, -11.9], ["Al", -11.42, -0.83, -6.14], ["Al", -14.16, 2.41, -7.98], ["Al", -17.43, 4.01, -3.39], ["Si", -14.78, 0.76, -5.24], ["Si", -14.13, 2.38, -2.38], ["Si", -11.47, 2.35, -0.56], ["Si", -11.55, 8.86, -6.18], ["Si", -12.22, 7.26, -8.95], ["Si", -14.8, 4.04, -10.88], ["Si", -14.16, 5.67, -8.14], ["Si", -11.46, 5.61, -6.08], ["Si", -14.9, 4.05, -5.24], ["Si", -14.08, 5.61, -2.39], ["Si", -11.53, 5.63, -0.39], ["Si", -12.17, 4.0, -3.3], ["Si", -14.75, 3.97, 0.43], ["Si", -3.58, -0.89, -2.48], ["Si", -11.42, 12.07, -6.07], ["Si", -14.8, 7.25, -5.29], ["Si", -3.6, 2.41, -8.06], ["Si", -11.49, 8.85, -0.48], ["Si", -12.27, 7.28, -3.26], ["Si", -9.56, -2.43, -5.27], ["Si", -8.8, -0.77, -2.46], ["Si", -6.21, 5.6, -11.67], ["Si", -7.01, -2.37, -3.25], ["Si", -8.83, 2.46, -8.07], ["Si", -6.95, 0.78, -8.95], ["Si", -9.59, 0.87, -5.23], ["Si", -6.86, 0.8, -3.25], ["Si", -9.5, 0.8, 0.39], ["Si", -6.19, 8.8, -6.16], ["Si", -6.95, 7.27, -8.96], ["Si", -9.6, 4.03, -10.87], ["Si", -8.86, 5.65, -8.03], ["Si", -6.88, 4.02, -8.89], ["Si", -8.91, 5.64, -2.49], ["Si", -6.21, 5.62, -0.36], ["Si", -6.97, 4.05, -3.33], ["Si", -9.57, 4.03, 0.47], ["Si", -16.8, 5.66, -11.77], ["Si", -6.92, 3.98, 2.38], ["Si", -9.59, 7.26, -5.28], ["Si", -6.88, 7.22, -3.23], ["Si", -9.58, 7.2, 0.37], ["Si", -19.39, 2.37, -2.44], ["Si", -16.77, 2.5, -0.45], ["Si", -17.48, 0.86, -3.29], ["Si", -9.53, 10.39, -5.22], ["Si", -19.37, 5.64, -8.07], ["Si", -17.51, 3.97, -8.9], ["Si", -4.37, 0.83, -5.22], ["Si", -1.68, 0.77, -3.23], ["Si", -4.26, 0.83, 0.43], ["Si", -12.21, 0.85, -14.65], ["Si", -4.31, 4.03, -10.9], ["Si", -3.57, 5.65, -8.12], ["Si", -11.46, -0.79, -11.74], ["Si", -1.65, 4.01, -8.96], ["Si", -4.25, 3.99, -5.22], ["Si", -14.04, -0.78, -8.13], ["Si", -12.21, -2.47, -8.91], ["Si", -14.9, -2.46, -5.3], ["Si", -14.18, -0.79, -2.43], ["Si", -11.49, 5.68, -11.68], ["Si", -12.16, -2.35, -3.23], ["Si", -14.85, 0.79, -10.95], ["Si", -11.57, 2.46, -6.13], ["Si", -12.17, 0.88, -8.96], ["Si", -9.57, -5.6, -5.23], ["Si", -8.94, 2.44, -13.69], ["Si", -6.22, 2.41, -11.83], ["Si", -17.45, 7.28, -8.98], ["Si", -9.57, -2.41, -10.88], ["Si", -8.89, -0.79, -8.08], ["Si", -6.24, -0.81, -6.15], ["Ni", -15.81, 0.82, -1.78], ["Ni", -13.26, 2.51, -4.64], ["Ni", -10.63, 2.35, -3.87], ["Ni", -13.15, 0.74, -1.1], ["Ni", -15.76, 7.25, -7.5], ["Ni", -13.14, 2.33, 0.98], ["Ni", -10.56, 2.32, 1.65], ["Ni", -13.09, 7.13, -6.73], ["Ni", -15.74, 4.13, -7.47], ["Ni", -13.26, 5.75, -10.29], ["Ni", -10.51, 5.72, -9.57], ["Ni", -13.15, 4.19, -6.7], ["Ni", -15.7, 4.05, -1.76], ["Ni", -13.2, 5.62, -4.57], ["Ni", -10.65, 5.76, -3.89], ["Ni", -13.1, 4.0, -1.08], ["Ni", -5.29, 4.1, -13.08], ["Ni", -13.27, 5.73, 1.01], ["Ni", -10.55, 5.7, 1.73], ["Ni", -13.1, 10.59, -6.68], ["Ni", -5.2, 0.73, -7.46], ["Ni", -13.22, 8.87, -4.62], ["Ni", -10.61, 8.81, -3.94], ["Ni", -13.15, 7.25, -1.07], ["Ni", -10.45, 4.22, -13.11], ["Ni", -7.92, -0.75, -4.63], ["Ni", -5.32, -0.9, -3.96], ["Ni", -7.88, 4.06, -12.4], ["Ni", -10.46, 0.93, -7.46], ["Ni", -7.87, 2.48, -10.26], ["Ni", -5.29, 2.37, -9.59], ["Ni", -7.9, 0.78, -6.77], ["Ni", -10.48, 0.66, -1.76], ["Ni", -7.91, 2.31, -4.56], ["Ni", -5.31, 2.45, -3.88], ["Ni", -7.8, 0.63, -1.05], ["Ni", -10.54, 7.21, -7.43], ["Ni", -7.93, 2.42, 1.01], ["Ni", -5.31, 2.39, 1.74], ["Ni", -7.85, 7.23, -6.75], ["Ni", -10.49, 4.03, -7.41], ["Ni", -7.93, 5.58, -10.23], ["Ni", -5.3, 5.68, -9.56], ["Ni", -7.9, 4.04, -6.77], ["Ni", -10.54, 4.11, -1.76], ["Ni", -7.95, 5.74, -4.59], ["Ni", -5.25, 5.61, -3.92], ["Ni", -7.89, 4.23, -1.07], ["Ni", -10.52, 10.48, -7.37], ["Ni", -7.92, 5.64, 1.09], ["Ni", -15.88, -0.81, -3.9], ["Ni", -7.77, 10.4, -6.65], ["Ni", -10.57, 7.17, -1.76], ["Ni", -7.9, 8.76, -4.61], ["Ni", -15.87, 2.43, -9.62], ["Ni", -7.86, 7.03, -1.06], ["Ni", -10.47, 7.2, 3.9], ["Ni", -18.55, 2.33, -4.67], ["Ni", -15.77, 2.33, -3.92], ["Ni", -18.36, 0.9, -1.03], ["Ni", -10.53, 10.52, -1.75], ["Ni", -18.49, 5.65, -10.26], ["Ni", -15.93, 5.54, -9.57], ["Ni", -18.44, 4.11, -6.71], ["Ni", -5.2, 0.56, -1.77], ["Ni", -2.64, 2.36, -4.61], ["Ni", -10.59, -4.09, -9.61], ["Ni", -2.59, 0.57, -1.05], ["Ni", -5.21, 7.21, -7.48], ["Ni", -13.23, -3.92, -4.57], ["Ni", -10.56, -3.98, -3.87], ["Ni", -13.11, 0.65, -12.42], ["Ni", -5.11, 4.04, -7.52], ["Ni", -2.65, 5.62, -10.25], ["Ni", -10.54, -0.83, -15.27], ["Ni", -2.57, 4.06, -6.76], ["Ni", -5.23, 4.22, -1.82], ["Ni", -13.18, -0.79, -10.27], ["Ni", -10.63, -0.84, -9.55], ["Ni", -13.16, -2.3, -6.76], ["Ni", -15.8, 4.09, -13.08], ["Ni", -13.3, -0.99, -4.62], ["Ni", -10.48, -0.82, -3.93], ["Ni", -13.13, 4.24, -12.36], ["Ni", -15.72, 0.61, -7.45], ["Ni", -13.28, 2.33, -10.33], ["Ni", -10.56, 2.48, -9.54], ["Ni", -13.08, 0.73, -6.71], ["Ni", -10.49, 0.71, -13.19], ["Ni", -7.97, -3.99, -4.58], ["Ni", -15.95, 2.6, 1.78], ["Ni", -7.87, 0.87, -12.48], ["Ni", -10.4, -2.47, -7.53], ["Ni", -8.03, -0.75, -10.25], ["Ni", -15.76, 5.73, -3.89], ["Ni", -7.87, -2.42, -6.76]]}, "notes_on_the_results": {"doubts": ["In r²SCAN, PBEsol and LDA the cells differ so much that the value is over 15% unsure.", "In r²SCAN, PBEsol and LDA a higher range of η moves the value by over 20%.", "A cell changed its shape by 5%, which a film's surroundings might not allow."]}, "run_times": ["relaxations with the learned potential PET-MAD, and not DFT, 4 runs (192 atoms): 25 to 1,039 s each on 4 vCPUs (AMD EPYC, Intel Xeon).", "PBEsol test for moments, in VASP, 4 runs (192 atoms): 892 to 1,829 s each on 32 vCPUs (AMD EPYC).", "PBEsol relaxation, in VASP, 4 runs (192 atoms): 1,143 to 2,929 s each on 32 vCPUs (AMD EPYC, Intel Xeon).", "r²SCAN single point with optical matrix elements, in VASP, 6 runs (192 atoms): 1,381 to 2,102 s each on 32 vCPUs (AMD EPYC, Intel Xeon).", "PBEsol single point with optical matrix elements, in VASP, 6 runs (192 atoms): 1,241 to 1,945 s each on 32 vCPUs (AMD EPYC, Intel Xeon).", "LDA single point with optical matrix elements, in VASP, 6 runs (192 atoms): 884 to 2,237 s each on 32 vCPUs (AMD EPYC, Intel Xeon)."]}